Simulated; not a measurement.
{"formula": "LiBa4Ga5Se12", "space_group": "P-42_1c", "property": "relaxed structure and ground state", "method": {"name": "SCAN", "program": "VASP 6.6.1", "in_general": "The crystal is relaxed with density functional theory in VASP, a plane-wave PAW code, using SCAN, a meta-GGA functional, with spin. DFT starts from a learned potential's guess (PET-MAD or PET-OMat) where that lies near the starting structure, and from the starting structure too where the guess goes far. A few collinear magnetic orders are tried wherever a moment survives, and the relaxation keeps the starting symmetry unless such an order lowers it. All this is at 0 K, for perfectly ordered crystals, without zero-point energy, spin–orbit coupling, a Hubbard U or long-range dispersion forces. VASP gives the energies, forces and stresses, and our own optimiser moves the atoms and the cell, with the stress corrected for the finite cutoff."}, "values": {"volume_Å3_per_atom": 27.9, "density_g_per_cm3": 5.01, "formation_energy_eV_per_atom": -1.382, "band_gap_eV": 2.32, "least_direct_gap_eV": 2.32, "magnetic_order": "none"}, "structure": {"cell": {"a": 13.698, "c": 6.544}, "sites": [["Li", "2a", 0, 0, 0], ["Ba", "8e", 0.0208, 0.3062, 0.0504], ["Ga", "2b", 0, 0, 0.5], ["Ga", "8e", 0.1424, 0.7556, 0.552], ["Se", "8e", 0.014, 0.6418, 0.5495], ["Se", "8e", 0.0949, 0.9032, 0.734], ["Se", "8e", 0.1969, 0.7923, 0.2094]], "relaxed_in": "SCAN", "starting_structure": "a measured one from the Crystallography Open Database", "before_relaxation": {"space_group": "P-42_1c", "cell": {"a": 13.591, "c": 6.515}, "sites": [["Li", "2a", 0, 0, 0], ["Ba", "8e", 0.0224, 0.2997, 0.0478], ["Ga", "2b", 0, 0, 0.5], ["Ga", "8e", 0.1416, 0.7566, 0.553], ["Se", "8e", 0.0123, 0.6405, 0.5455], ["Se", "8e", 0.0896, 0.9, 0.7392], ["Se", "8e", 0.196, 0.7919, 0.2097]]}}, "measured": ["Measured at 93 K: a = 13.591 Å and c = 6.515 Å (Yin et al., Dalton Transactions, 2012; COD 7018053). The relaxed volume is 2.0% larger. In the measured cell, the relaxed fractional coordinates put every atom within 0.10 Å of its measured place."], "notes_on_the_results": {"notes": ["Relaxed LiBa₄Ga₅Se₁₂: space group P-42_1c, 44 atoms in the primitive cell, 27.90 Å³ per atom, 5.01 g/cm³", "Neighbours: Li has 4 Se at 2.55 Å [LiSe₄ tetrahedron, angles 94 to 118°]. Ba has 9 Se (7 at 3.29 to 3.43 and 2 at 3.88 to 4.18 Å) and 3 Ga (1 at 3.85, 1 at 4.04 and 1 at 4.06 Å) [1 more Se at 4.83 Å]. Ga1 and Ga2 have 4 Se at 2.35 to 2.43 Å [GaSe₄ tetrahedron, angles 101 to 115°]. Se1 has 1 Ga at 2.35 Å and 4 Ba at 3.29 to 3.39 Å. Se2 has 2 Ga at 2.41 and 2.43 Å, 1 Li at 2.55 Å and 2 Ba at 3.38 and 3.88 Å. Se3 has 2 Ga at 2.42 and 2.43 Å (109° apart) and 3 Ba (1 at 3.42, 1 at 3.43 and 1 at 4.18 Å). The shortest Li–Ga distance is 3.27 Å and Ga–Ga 3.89 Å.", "Formation energy: −1.382 eV per atom, from bcc Li (space group Im-3m), bcc Ba (space group Im-3m), α-Ga (space group Cmce) and trigonal Se (space group P3_121).", "Magnetism: no moments survive from a start with parallel spins.", "Band gap (SCAN): 2.32 eV, direct, at Γ."]}, "run_times": {"this_calculation": ["The learned potential PET-MAD, first guess at the structure, which DFT may not use (44 atoms): 14 s on 4 vCPUs (Intel Xeon).", "VASP, SCAN single point, 2 runs (44 atoms): 34 min (4 k-points, spin-polarised, light settings) and 55 min (24 k-points) on 16 vCPUs.", "The learned potential PET-OMat, finite-difference Hessian to precondition DFT's relaxation (44 atoms): 13 s on 4 vCPUs (AMD EPYC).", "VASP, SCAN relaxation (44 atoms, 4 k-points, 6 steps): 4.9 h on 16 vCPUs (AMD EPYC).", "VASP, SCAN single point with band energies (44 atoms, 8 k-points, bands at 51 k-points): 5.3 h on 16 vCPUs (Intel Xeon).", "Together these used 187 vCPU-hours."]}}